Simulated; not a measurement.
{"material": "amorphous Sn₈₀Hf₁₅In₅ oxide", "nominal_atomic_percent": {"Hf": 5.04, "In": 1.68, "O": 66.39, "Sn": 26.89}, "how_its_cells_were_made": "The learned potential PET-MAD-S 1.6 cooled 6 melts of about 101 atoms (starting temperature 3300 to 3800 K) at 73 to 83 K/ps, with its pressure corrected to DFT's, to 45% of their starting temperature, and then to 300 K in a few ps. VASP, in r²SCAN+rVV10 without spin, then relaxed each glass's atoms and volume at 0 K. Springs kept the hot anions from pairing. So fast a quench leaves more disorder than a real glass has, and the composition may really crystallise or unmix.", "cell": "Number 1 of 6. One cell's values scatter about the glass's.", "atoms_in_the_cell": {"Hf": 5, "In": 2, "O": 67, "Sn": 27}, "structure": {"method": "A learned potential's quench, last relaxed in r²SCAN+rVV10 by our DFT code.", "cubic_cell_side_angstrom": 10.859, "positions_angstrom": {"Hf": [[3.35, 5.43, 7.29], [7.6, 6.68, 3.85], [0.99, 7.72, 8.93], [10.69, 0.19, 5.92], [1.04, 3.1, 7.27]], "In": [[3.48, 2.98, 10.12], [4.08, 5.74, 3.86]], "O": [[5.02, 9.22, 1.62], [1.96, 2.03, 3.0], [7.34, 3.9, 6.53], [10.66, 0.95, 1.39], [8.05, 4.75, 3.63], [2.49, 9.01, 8.14], [9.56, 3.77, 10.86], [9.83, 9.62, 6.84], [4.49, 7.19, 7.68], [2.35, 4.5, 4.09], [0.53, 9.59, 9.73], [3.88, 0.81, 4.49], [1.91, 1.44, 10.22], [3.25, 6.74, 5.57], [1.71, 3.8, 0.26], [3.76, 10.39, 9.98], [9.78, 2.46, 3.69], [8.05, 2.28, 1.85], [0.68, 7.53, 6.93], [8.43, 10.11, 1.68], [10.57, 2.94, 8.76], [0.0, 10.81, 3.87], [1.8, 6.61, 1.92], [5.42, 4.89, 7.9], [5.74, 7.79, 10.32], [6.92, 7.24, 1.84], [9.13, 7.72, 3.43], [8.19, 0.3, 4.51], [1.33, 5.03, 6.72], [8.47, 8.98, 10.3], [7.86, 10.77, 8.18], [6.67, 2.49, 4.31], [5.84, 6.66, 4.95], [0.21, 8.71, 1.48], [2.72, 10.42, 1.71], [4.15, 3.72, 5.98], [2.67, 8.78, 3.65], [4.68, 2.18, 0.77], [9.82, 7.47, 8.81], [4.19, 5.01, 10.66], [9.17, 6.16, 1.08], [1.66, 10.04, 5.57], [9.76, 0.85, 9.97], [10.23, 4.14, 5.46], [5.98, 1.13, 6.56], [4.54, 1.86, 8.62], [1.02, 0.88, 7.54], [4.34, 6.58, 1.98], [5.9, 9.39, 4.85], [7.16, 7.73, 7.53], [2.48, 6.25, 8.88], [6.24, 10.74, 10.64], [7.06, 2.34, 8.77], [2.84, 7.85, 10.69], [8.45, 6.38, 5.79], [10.66, 4.74, 2.53], [5.26, 9.62, 7.88], [1.39, 2.29, 5.43], [4.65, 3.77, 3.17], [9.46, 1.83, 6.5], [6.74, 4.41, 1.27], [7.41, 5.72, 9.71], [2.68, 3.6, 8.25], [9.37, 5.17, 7.95], [0.47, 6.28, 10.34], [5.79, 0.73, 2.59], [0.46, 6.81, 4.44]], "Sn": [[7.38, 5.66, 7.61], [2.07, 0.02, 3.6], [3.38, 2.74, 4.39], [9.44, 5.7, 9.96], [0.2, 2.37, 10.74], [4.53, 0.2, 0.98], [0.64, 3.51, 3.86], [1.76, 8.05, 5.3], [8.79, 4.22, 1.8], [9.16, 0.73, 2.84], [5.84, 6.02, 0.49], [6.91, 9.01, 0.79], [2.3, 5.72, 0.14], [5.98, 0.45, 8.69], [4.19, 8.47, 9.22], [10.4, 6.0, 6.19], [8.44, 3.15, 5.07], [6.08, 2.72, 2.24], [8.9, 1.73, 8.43], [10.66, 6.96, 2.38], [8.61, 8.93, 8.25], [5.54, 8.2, 6.33], [1.99, 10.78, 8.98], [6.15, 0.48, 4.63], [10.05, 10.01, 0.36], [5.61, 2.99, 7.22], [3.15, 8.29, 1.78]]}}, "density": {"method": "The volume that VASP's r²SCAN+rVV10 gave after the learned potential's quench.", "known_error": "It was 4% from the measured density (root mean square) in 45 oxide glasses and dense films.", "g_per_cm3": 7.0}, "thermal_conductivity": {"method": "Calculated by the harmonic theory of Allen and Feldman, in r²SCAN+rVV10 without spin, by our plane-wave PAW DFT code. That relaxed the cell's atoms again at its volume, to 0.003 eV/Å, and found its force constants by perturbation theory, at 500 eV and Γ. They were interpolated to 4×4×4 wavevectors, with the long-ranged forces of the Born charges. A mode's diffusivity sums its couplings to the others by the heat flux, and we gave that sum's delta function a Gaussian's standard deviation of 1.1 meV, which is four spacings of the lower half of the modes. The modes have Bose–Einstein statistics, and the structure is frozen at every temperature. Anharmonicity, the long free paths of sound waves, any electrons' heat and a film's interfaces are left out.", "known_error": "It usually reads low, and it failed its check on films. For about 55 bulk oxide glasses at room temperature, it gave a median 0.8 of the measured value, and 0.65 to 1.1 for eight in ten. About a quarter of those were measured as diffusivities, which we multiplied by our own heat capacities. For 19 oxide and nitride films the median was 0.8 too, but that range was 0.5 to 1.6, and it predicted the changes between one laboratory's films no better than assuming none. In–Zn and In–Ga–Zn oxides read 0.45 to 0.75, and no oxide of Hf or Zr could be checked. Other temperatures are nearly unchecked, and the cold values can be much lower still, as Si₃N₄'s was at 100 K.", "at_300_k_w_per_m_k": 0.813, "along_x_y_and_z_at_300_k_w_per_m_k": [0.833, 0.863, 0.744], "by_temperature_w_per_m_k": {"100 K": 0.415, "150 K": 0.565, "200 K": 0.676, "250 K": 0.756, "300 K": 0.813, "400 K": 0.885, "500 K": 0.925, "600 K": 0.948}}, "dielectric_response": {"method": "Perturbation theory in r²SCAN+rVV10 by our DFT code, on a shifted 2×2×2 mesh, with the ions' part from the harmonic modes at Γ. One soft mode can dominate that part in a cell.", "known_error": "These weren't themselves checked against measurements. In 356 oxide cells both constants were a median 2% above those of a method in VASP, whose static constant erred by about 25% against measured oxides. That one was 1.6 to 1.8 times too high for five of nine films with much La or Zr, and only 0.4 to 0.6 of the four highest measured constants, those of Nb₂O₅, SrTa₂O₆, LaLuO₃ and a bismuth borate.", "electronic_dielectric_constant": 4.29, "static_dielectric_constant": 14.5, "mean_born_charges_e": {"Hf": 4.82, "In": 3.53, "O": -2.14, "Sn": 4.16}}, "run_times": ["r²SCAN+rVV10 relaxation, perturbation theory with a field and Allen–Feldman sums in our DFT code (101 atoms): 672 s on 16 vCPUs (AMD EPYC)."]}